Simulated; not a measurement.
{"formula": "Ga1.875As0.125O3", "space_group": "C2/m", "property": "random alloy", "of": {"alloy": "(Ga1-xAsx)2O3", "x": 0.062}, "method": {"name": "r²SCAN on a special quasirandom cell of 120 atoms, at 0 K and without the entropy of mixing; the gap is HSE06's without spin–orbit coupling, self-consistent on one k-point, plus what a dense mesh adds in the end members, and with degenerate band edges averaged", "program": "The DFT code, and icet 4.0 for the arrangement", "known_error": "In our tests on 31 oxides and halides of Zn, Cd, Ga, In, Ge, Sn or Sb, HSE06's gap was nearly always narrower than the measured one, by 0.55 eV on average."}, "notes": ["In our tests two codes' mixing energies differed by up to 1.3 meV per atom, which here would be 0.06 eV in the interaction parameter.", "The cell holds only 3 As atoms, so it is a rough stand-in for a random alloy.", "The distances are means over each shared site's 4 or 6 nearest atoms.", "As could take 2 kinds of site, and which it prefers wasn't sought.", "The formation energy is relative to α-Ga, black As (not its usual form) and O₂ molecules.", "Coordinates of k are in the reciprocal axes of the conventional cell."], "values": {"band_gap_eV": 2.73, "band_gap_with_spin_orbit_eV": 2.73, "gap_type": null, "bowing_at_this_x_eV": null, "end_members_gaps_in_this_structure_eV": {"Ga2O3": 4.18}, "mixing_energy_meV_per_atom": 27.9, "interaction_parameter_eV_per_shared_site": 1.191, "formation_energy_eV_per_atom": -1.992, "density_g_per_cm3": 5.83, "volume_Å3_per_atom": 10.71, "volume_above_vegards_law_percent": -1.2, "mean_nearest_neighbour_distances_Å": {"Ga–O": 1.94, "As–O": 2.05}}, "structure": {"cell": {"a": 12.333, "b": 3.041, "c": 5.902, "beta": 104.52}, "sites": [[{"Ga": 0.938, "As": 0.062}, "4i", 0.0923, 0, 0.2972], [{"Ga": 0.938, "As": 0.062}, "4i", 0.3419, 0, 0.1835], ["O", "4i", 0.1609, 0, 0.611], ["O", "4i", 0.1733, 0, 0.0624], ["O", "4i", 0.4948, 0, 0.7542]], "relaxed_in": "r²SCAN", "starting_structure": "one between the relaxed Ga2O3 and As2O3, both begun in the structure of Ga2O3, which is a measured one from the Crystallography Open Database"}, "ground_state": {"method": "r²SCAN", "program": "dft", "energy_above_hull_meV_per_atom": 44}, "notes_on_the_results": {"notes": ["The valence top has only 7% of its weight near k = (0.99, 0.15, 0). So the gap is neither direct nor indirect, and may be that of an impurity level within Ga2O3's gap.", "The bowing has no value, since the end members' structures differ too much. Taken as they stand, the gaps would give 26.72 eV.", "That figure is of the gap from near k = (0.99, 0.15, 0) to Γ, which is 4.35 eV in Ga2O3 and 3.55 in As2O3.", "In the form that it relaxes to, As2O3 has a gap of 3.47 eV.", "As2O3 keeps this space group, but differs much from Ga2O3 in its atoms' places or its cell's shape, and the mixing energy and Vegard's law are taken from that form.", "By a learned potential, As2O3 would distort in this structure and gain 148 meV per atom. Its energy and volume leave that out, while the alloy's cell was free to distort, so the mixing energy may be too low, and the departure from Vegard's law may be the distortion's.", "Among measured and predicted phases the hull is of Ga2O3 (C2/m) and As2O3 (P2_1/c), and lies 16 meV per atom below those end members.", "The structure is the supercell's average, in Ga2O3's symmetry, and the atoms lie up to 0.40 Å from its sites. A learned potential took the relaxation's first steps, and DFT finished it."]}, "run_times": {"this_property": ["r²SCAN single point, 3 runs (10 atoms): from 6 s (96 k-points) to 21 s (96 k-points, spin-polarised) on 4 vCPUs, summing to 39 s.", "r²SCAN relaxation (10 atoms, 96 k-points, 6 steps): 25 s on 4 vCPUs (Intel Xeon).", "r²SCAN single point with band energies, 3 runs (10 atoms, 96 k-points): from 13 s (bands at 34 k-points) to 35 s (bands at 179 k-points) on 4 vCPUs (Intel Xeon), summing to 63 s.", "The learned potential PET-MAD, first guess at the structure, which DFT may not use (10 atoms): 20 s on 4 vCPUs (AMD EPYC).", "r²SCAN single point, 3 runs (10 atoms): from 10 s (60 k-points, spin-polarised) to 11 s (96 k-points, spin-polarised) on 4 vCPUs (Intel Xeon), summing to 31 s.", "r²SCAN relaxation, 3 runs (10 atoms): from 8 s (48 k-points, 6 steps) to 21 s (81 k-points, 10 steps) on 4 vCPUs (Intel Xeon), summing to 45 s.", "r²SCAN relaxation, 4 runs: from 7 s (10 atoms, 270 k-points, 2 steps) to 2.3 min (120 atoms, 2×2×2 k-mesh, 8 steps) on 16 vCPUs, summing to 2.9 min.", "r²SCAN single point with band energies, 2 runs: 5 s (10 atoms, 81 k-points, bands at 139 k-points) and 57 s (120 atoms, 1 k-point, bands at 8 k-points) on 16 vCPUs.", "r²SCAN single point with band energies, 4 runs (10 atoms): from 5 s (12 k-points, bands at 5 k-points) to 11 s (81 k-points, bands at 46 k-points) on 4 vCPUs (Intel Xeon), summing to 28 s.", "The learned potential PET-MAD, relaxations of the shaken end members, with the choice of their supercell (120 atoms): 2.9 min on 4 vCPUs (Intel Xeon).", "HSE06 single point with band energies, 4 runs (10 atoms, bands at 5 k-points): from 10 s (12 k-points) to 20 s (72 k-points) on 16 vCPUs (Intel Xeon), summing to 63 s.", "icet and the learned potential PET-MAD, search for a special quasirandom structure, and its relaxation to start DFT from (120 atoms): 76 s on 4 vCPUs (Intel Xeon).", "r²SCAN+SOC single point with band energies, 2 runs (10 atoms, 12 k-points, bands at 5 k-points): 8 to 13 s each on 4 vCPUs (Intel Xeon).", "HSE06 single point with unfolded bands (120 atoms, 1 k-point, bands at 5 k-points): 36 min on 16 vCPUs (Intel Xeon).", "Together these used 11 vCPU-hours.", "Its runs, timed or not, include those on its pure end members."]}}